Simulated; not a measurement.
{"formula": "V3Ge", "space_group": "P4/mmm", "property": "magnetic moments under pressure", "method": {"name": "r²SCAN, from cells of slightly less and more volume with the shape and atoms relaxed, at 0 K", "program": "dft", "known_error": "In our tests of r²SCAN on three strongly magnetic metals, the net moment's fall with pressure was within 12% of the measured one in two of them, but three times too small in YFe₂, and in 29 crystals whose d ln m/d ln V was 1 or more, another meta-GGA found no magnetic order in half, and typically differed by a factor of two in the rest."}, "notes": ["The remaining notes are on the crystal's structure and ground state.", "r²SCAN can give a metal moments that are too large, or that the real one lacks, and can choose the wrong order."], "caution": "The crystal's structure or ground state is in some doubt; see the notes after the results.", "structure": {"cell": {"a": 4.032, "c": 3.304}, "sites": [["V", "1a", 0, 0, 0], ["V", "2e", 0, 0.5, 0.5], ["Ge", "1c", 0.5, 0.5, 0]], "relaxed_in": "r²SCAN", "starting_structure": "a calculated one from the Alexandria database"}, "values": {"log_moment_slope_with_log_volume": 5.9, "hydrostatic_bulk_modulus_GPa": 171}, "measured": ["Measured on V3Ge (A15, Pm-3n): bulk modulus 176.7 GPa (4 K, adiabatic).", "Measured on V3Ge (Pm-3n): bulk modulus 168 GPa."], "ground_state": {"method": "r²SCAN", "program": "dft", "energy_above_hull_meV_per_atom": 80, "magnetic_order": "antiferromagnetic"}, "notes_on_the_results": {"notes": ["With 2% less and more volume (steps of 0.02 in ln V), and the shape and atoms relaxed, in the same magnetic order, the pressure changes by +3.59 and −3.25 GPa, which is a bulk modulus of 171 GPa. Each 1% of volume changes a by 0.35% and c by 0.31%.", "The integral of the spin density's size, which is 0.51 μB per atom, changes by −11.47% when squeezed and by +12.11% when stretched, so d ln m/d ln V is 5.90.", "The remaining notes are on the crystal's structure and ground state.", "The crystal lies 80 meV per atom above another structure of this formula, a measured one (COD 1538974) in space group Pm-3n."]}, "run_times": {"this_property": ["r²SCAN relaxation in a fixed cell, 5 runs (8 atoms, 810 k-points, spin-polarised, 1 step): 11 to 12 s each on 16 vCPUs (AMD EPYC), summing to 58 s."]}}